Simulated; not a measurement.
{"formula": "La2Cu4ZnSn", "space_group": "P-3m1", "property": "Mössbauer parameters", "of": {"nucleus": "119Sn"}, "method": {"name": "r²SCAN", "program": "dft", "known_error": "In our tests its isomer shifts missed 27 measured ones by 0.12 mm/s on average, and its splittings were typically a quarter off, and too large for tin(II)."}, "notes": ["The parameters are for atoms at rest. Velocities are for the γ ray of 23.87 keV. The splitting has the sign of eQVzz, for the excited level's tabulated quadrupole moment Q of −132 mb (Stone, IAEA, INDC(NDS)-0833, 2021).", "The isomer shift is against CaSnO₃ or SnO₂, from the density at the nucleus by a straight line that is fitted to the measured shifts of 27 sites. How well it ranks similar crystals hasn't been tested.", "Spin–orbit coupling is left out, which can move the gradients at and beside Sn. In our tests it moved some heavy elements' by next to nothing, and Bi's in Bi₂Se₃ by over half."], "structure": {"cell": {"a": 4.398, "c": 9.607}, "sites": [["La", "2d", "1/3", "2/3", 0.2459], ["Cu", "2d", "1/3", "2/3", 0.5753], ["Cu", "2d", "1/3", "2/3", 0.9494], ["Zn", "1a", 0, 0, 0], ["Sn", "1b", 0, 0, 0.5]], "relaxed_in": "r²SCAN", "starting_structure": "a calculated one from the Open Quantum Materials Database"}, "values": {"sites": {"Sn": {"isomer_shift_mm_per_s": 1.53, "quadrupole_splitting_mm_per_s": 0.25, "Vzz_1e21_V_per_m2": -2.99, "asymmetry": 0, "Vzz_axis": "along c"}}}, "ground_state": {"method": "r²SCAN", "program": "dft", "energy_above_hull_meV_per_atom": 95, "magnetic_order": "none"}, "notes_on_the_results": {"notes": ["At Sn, a coarser mesh of k-points changes the quadrupole splitting by 0.01 mm/s.", "By Löwdin's projections, Sn's valence shell holds 1.40 s and 3.41 p electrons, of which the p orbital along the axis of Vzz holds 1.17 electrons, and the two across it 1.12 each on average. These counts move charge from anions to cations, so they compare only between sites with like neighbours, and to about 0.03 electron. In our tests an imbalance of under 0.2 electron followed the gradient poorly. In a few test crystals an s electron was worth about +3.6 mm/s of shift, and a p electron −0.4."]}, "run_times": {"this_property": ["r²SCAN single point with electric field gradients, 2 runs (8 atoms): 16 s (1,575 k-points) and 29 s (3,087 k-points) on 16 vCPUs (AMD EPYC).", "r²SCAN single point (8 atoms, 605 k-points): 31 s on 4 vCPUs (AMD EPYC).", "Together these used 14 vCPU-minutes."]}}